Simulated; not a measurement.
{"formula": "Cs2TeS4", "space_group": "C2/m", "property": "orbital make-up of the electronic states", "method": {"name": "r²SCAN+rVV10, with Löwdin's projections of the states", "program": "our DFT code", "known_error": "In our tests on 61 crystals, our DFT code and VASP agreed within 0.05 eV on a centre and 1 point on a share nine times in ten, but another choice of orbitals often changes a share by 10 to 60% of itself, and typically moves a centre by 0.1 eV, or by 0.3 for an early metal's d and 0.7 for a metal's p."}, "notes": ["Our DFT code projects the states on free atoms' orbitals, made orthogonal by Löwdin's method, and our own script averages over energy, so counts and shares are approximate.", "A shell's centre is the mean energy of the middle 80% of its filled states, over all its element's atoms, and its marks are the means around their 10% and 90% points. Its count includes its share of the bonds, so a formally empty shell has one too.", "Energies are from the valence-band top, and states are counted down to −17 eV. A shell may have gaps between its marks, so its centre is a mean and needn't be a level. Weight in a distant band can pull a mark far out, and the centre too.", "The shares of the highest filled and the lowest empty state are means over any states that are degenerate with them. Those within 0.3 eV can differ, since a flatter band nearby can outweigh that state.", "The rest of the states lies in shells that aren't named, such as most elements' outer s, or in no orbital, as between the atoms. Most metals' empty p shells aren't projected on, so their neighbours' counts and shares take in part of that weight.", "The empty d shell of Cs isn't projected on, so the other atoms' shares take in part of that weight.", "These states are calculated without spin–orbit coupling, which would split Cs 5p and Te 5p.", "The remaining notes are on the crystal's structure and ground state.", "The gap in r²SCAN+rVV10 is typically 20 to 30% too narrow, by our tests."], "values": {"filled_shells": {"Cs 5p": {"electrons_per_atom": 6.0, "centre_eV": -8.3, "lower_mark_eV": -8.5, "upper_mark_eV": -7.9}, "Te 5s": {"electrons_per_atom": 1.9, "centre_eV": -10.62, "lower_mark_eV": -13.0, "upper_mark_eV": -4.1}, "Te 5p": {"electrons_per_atom": 3.7, "centre_eV": -2.77, "lower_mark_eV": -7.3, "upper_mark_eV": -1.1}, "S 3p": {"electrons_per_atom": 4.5, "centre_eV": -2.95, "lower_mark_eV": -7.1, "upper_mark_eV": -0.4}}, "shares_within_0.3_eV_of_the_valence_band_top_percent": {"S 3p": 87, "Te 5s": 4, "Te 5p": 2, "the rest": 6}, "shares_within_0.3_eV_of_the_conduction_band_bottom_percent": {"S 3p": 51, "Te 5p": 27, "the rest": 23}, "shares_of_the_highest_filled_state_percent": {"S 3p": 88, "Te 5s": 4, "Te 5p": 2, "the rest": 5}, "shares_of_the_lowest_empty_state_percent": {"S 3p": 52, "Te 5p": 27, "the rest": 21}}, "structure": {"cell": {"a": 11.503, "b": 8.327, "c": 5.068, "beta": 112.41}, "sites": [["Cs", "4i", 0.3216, 0, 0.6903], ["Te", "2a", 0, 0, 0], ["S", "8j", 0.0663, 0.2316, 0.7068]], "relaxed_in": "r²SCAN+rVV10", "starting_structure": "a calculated one, made by putting other elements into a structure from the Materials Project or the Crystallography Open Database and relaxing it with the learned potential PET-OMat"}, "ground_state": {"method": "r²SCAN+rVV10", "program": "our DFT code", "energy_above_hull_meV_per_atom": 3, "magnetic_order": "none"}, "notes_on_the_results": {"notes": ["The highest energy at which Cs 5p holds most of the states is −7.87 eV, and the next band begins 2.20 eV above that."]}, "run_times": {"this_property": ["Our DFT code, r²SCAN+rVV10 single point with density of states (7 atoms, 96 k-points, 972-point k-mesh for the density of states): 23 s on 16 vCPUs (Intel Xeon)."]}}